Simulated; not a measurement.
{"formula": "AgBi2InS5", "space_group": "Cmc2_1", "property": "point defect", "of": {"defect": "Ag vacancy"}, "method": {"name": "r²SCAN supercell at one k-point, searched from several starting structures in PBEsol, corrected for its size, and set against HSE06's band edges", "program": "VASP 6.6.1, with our DFT code for the band edges and the permittivity, and pydefect 0.10.1 for the correction"}, "notes": ["Charges from +1 to −1 were calculated, in a supercell of 54 atoms whose images lie 10.6 Å apart. There, at one mean-value k-point, away from Γ, VASP relaxed eight defect structures with PBEsol, and then, with r²SCAN, the best at each charge that the defect held. A relaxation stops, often at its first step in the second functional, once it is predicted to gain under 4 meV more in the first or 8 meV in the second, and that gain is counted. One that runs out of steps may have up to 50 meV left. The size correction (after Kumagai and Oba) uses a static permittivity of 16 to 84 by axis.", "The remaining notes are on the crystal's structure and ground state.", "r²SCAN puts Cu's and Ag's filled d levels too high, so such a compound's gap is typically 0.6 to 1.1 eV too narrow, and can close.", "With spin–orbit coupling a gap in r²SCAN is usually too narrow, so it needn't be nearer the real one than the gap without."], "caution": "Some of these results are doubtful; see the notes after them.", "structure": {"cell": {"a": 3.923, "b": 17.691, "c": 12.714}, "sites": [["Ag", "4a", 0, 0.0124, 0], ["Bi", "4a", 0, 0.347, 0.2778], ["Bi", "4a", 0, 0.4047, 0.7338], ["In", "4a", 0, 0.2937, 0.9828], ["S", "4a", 0, 0.0033, 0.6972], ["S", "4a", 0, 0.1453, 0.924], ["S", "4a", 0, 0.2064, 0.329], ["S", "4a", 0, 0.2192, 0.6136], ["S", "4a", 0, 0.4347, 0.9328]], "relaxed_in": "r²SCAN", "starting_structure": "a calculated one from the Alexandria database"}, "values": {"host_band_gap_eV": 1.86, "stable_charges": null, "transition_levels": [{"charges": "0/-1", "above_valence_band_eV": null, "below_conduction_band_eV": null}], "formation_energy_with_fermi_level_at_valence_band_top_eV": {"+1": 0.69, "0": null, "-1": 1.18}, "formation_energy_with_fermi_level_in_mid_gap_eV": 0.25, "growth_for_these_energies": {"favours_the_defect": "most", "chemical_potentials_from_elements_at_0_K_eV": {"Ag": -0.34}, "in_equilibrium_with": ["the phases into which the crystal would decompose, in its place", "elemental S", "solid AgInS₂ from the Materials Project", "solid AgIn₅S₈ from the Materials Project"]}, "opposite_growth": {"chemical_potentials_from_elements_at_0_K_eV": {"Ag": 0.0}, "in_equilibrium_with": ["the phases into which the crystal would decompose, in its place", "elemental Ag"], "adds_to_formation_energy_eV": 0.34}}, "ground_state": {"method": "r²SCAN", "program": "our DFT code", "energy_above_hull_meV_per_atom": 46, "magnetic_order": "none"}, "notes_on_the_results": {"notes": ["Aligned by the mean electrostatic potential, HSE06's valence-band top lies 0.47 eV below r²SCAN's, and its conduction-band bottom 0.09 eV above r²SCAN's, whose gap is 1.30 eV with the supercell's settings. These values leave out spin–orbit coupling, which narrows the ground state's gap by 0.33 eV. Unless it is said below, a deep level stays put while those edges move, so its depth changes by that edge's shift.", "The level (0/−1) isn't settled: at a charge of 0, the search for a trapped hole found only one that has at most a quarter of its orbital on any one atom, and whose depth this method can't give. Whatever that state's energy, the charges +1 and −1 cross 0.25 eV above the valence-band top and 1.62 eV below the conduction-band bottom, so the acceptor level is at least that deep.", "At a charge of −1, its 4 nearest S (at first 2.54 Å away) move about 0.1 Å inwards. At a charge of +1, its 4 nearest S (at first 2.54 Å away) move by up to 0.2 Å outwards and 0.6 Å inwards, and two S have formed a bond of 2.08 Å.", "These energies put the crystal 46 meV per atom above its competing phases of other formulas, so it is taken as level with them, which narrows the chemical potentials' range or fixes them.", "These further numbers aren't settled. A state at a charge of 0 isn't counted, since a carrier might trap itself more deeply. If it is counted, then by r²SCAN's own states, at +1, 0 and −1, (0/−1) lies 1.10 eV inside the valence band. A carrier in a wide orbital is counted from its band edge there, and moves with it from r²SCAN to HSE06. The energy of an electron in a wide orbital depends on the cell. At its one k-point, the perfect crystal's lowest empty level lies 0.14 eV above the conduction-band bottom. At a charge of 0 the search for a trapped hole found one that is bound by 0.22 eV, but only 19% of it lies on its leading atom. The distortion that traps the hole costs 0.25 eV, so that its light would peak at 1.40 eV.", "Whether a charge more positive than 0 is stable isn't known, since that turns on an energy that this method can't give.", "These numbers aren't settled, and are only for information. The charges that came out stable are +1 and −1. With the Fermi level at the valence-band top, the formation energy came out at 1.16 eV or less at a charge of 0. A bound isn't a run's energy, but that of the next charge with a weakly bound carrier added. Counted from the valence-band top, the runs put the level (+1/−1) at 0.24 eV.", "With the Fermi level less than 0.69 eV below the conduction-band bottom its energy is below zero, so it would form until it had pushed the Fermi level back."], "on_the_method": {"known_error": "This sort of defect wasn't checked systematically, but donors' levels deeper than 0.1 eV were 0.4 eV from measured ones on average, and anion vacancies' 0.6 eV; formation energies were 0.5 eV off for Schottky and Frenkel pairs, nearly all in halides, and a like calculation of neutral oxygen vacancies was 0.8 eV off."}}, "run_times": {"this_property": ["Our DFT code, r²SCAN single point (18 atoms, 24 k-points): 15 s on 4 vCPUs (AMD EPYC).", "Our DFT code, HSE06 single point with band energies (18 atoms, 60 k-points, bands at 3 k-points): 4.1 min on 32 vCPUs (Intel Xeon).", "Our DFT code, r²SCAN single point with band energies (18 atoms, 81 k-points, bands at 4 k-points): 27 s on 4 vCPUs (AMD EPYC).", "Our DFT code, r²SCAN DFPT Γ-point phonons, permittivity and Born charges with their ground state (18 atoms, 81 k-points, further k-points of its own for the field's response): 2.9 min on 16 vCPUs (AMD EPYC).", "Our DFT code, r²SCAN DFPT Γ-point phonons with their ground state (18 atoms, 240 k-points): 4.5 min on 16 vCPUs (AMD EPYC).", "pydefect, finite-size charge corrections, 12 runs: 2 to 3 s each on 4 vCPUs (AMD EPYC), summing to 30 s.", "Its runs, timed or not, include those on the perfect crystal, and any on an element, but not those behind its hull of competing phases."]}}